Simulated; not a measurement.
{"formula": "Er2Zn(SO4)2(TeO3)2", "space_group": "P-1", "property": "infrared spectrum", "method": {"name": "r²SCAN, from the harmonic vibrations at Γ and the Born charges", "program": "our DFT code", "known_error": "In our tests of r²SCAN on 200 measured infrared and Raman lines of 41 crystals, half of the frequencies were within 1.6% and nine in ten within 7%, soft ones worst, but no intensity was compared with a measurement; none of those tests used our PAW files with 4f in the core."}, "notes": ["By symmetry, the optical modes are 30Ag, seen in Raman spectra alone; and 30Au, seen in infrared spectra alone.", "Only a few kinds of bond are examined in naming a mode's motion, so it may also stretch others.", "The lines are at their harmonic, transverse frequencies. Stability away from Γ wasn't calculated. Intensities are areas, averaged over directions and for a mole of the formula as it's written. A relative one has the largest as 100, and is null where symmetry forbids the line. Only the main shares of the kinetic energy are given.", "The values leave out spin–orbit coupling.", "The remaining notes are on the crystal's structure and ground state.", "Er is calculated as trivalent, with its 4f electrons held in the core, so their moment and levels are left out. Its PAW file is pslibrary's, regenerated with an added f projector that was set by agreement with VASP.", "The gap in r²SCAN is usually too narrow, but the 4f levels that are left out, above all Pr's and Tb's, can really lie inside a wide gap, and make the real one narrower still.", "The ground state's values with spin–orbit coupling are our DFT code's without it, plus the changes that VASP finds in r²SCAN, since our DFT code can't add it with our PAW files that hold 4f electrons in the core."], "caution": "Some of these results are doubtful; see the notes after them.", "structure": {"cell": {"a": 5.221, "b": 7.757, "c": 8.036, "alpha": 64.29, "beta": 73.23, "gamma": 85.42}, "sites": [["Er", "2i", 0.0774, 0.2521, 0.5178], ["Zn", "1a", 0, 0, 0], ["Te", "2i", 0.4848, 0.7249, 0.1632], ["S", "2i", 0.2411, 0.7542, 0.7475], ["O", "2i", 0.1079, 0.5919, 0.7502], ["O", "2i", 0.1349, 0.7699, 0.9304], ["O", "2i", 0.1788, 0.926, 0.5857], ["O", "2i", 0.2466, 0.559, 0.3967], ["O", "2i", 0.2486, 0.923, 0.1696], ["O", "2i", 0.2778, 0.1949, 0.7448], ["O", "2i", 0.4678, 0.2677, 0.2882]], "relaxed_in": "r²SCAN", "starting_structure": "a calculated one from the Materials Project"}, "values": {"infrared_active_lines": 30, "strongest_line_cm-1": 1164, "its_intensity_km_per_mol": 2305, "total_intensity_km_per_mol": 14197, "highest_polar_longitudinal_frequency_cm-1": 1229, "lines": [{"frequency_cm-1": 69, "symmetry": "Ag", "relative_intensity": null, "raman_active": true, "kinetic_energy": "O 46%, Er 37%"}, {"frequency_cm-1": 88, "symmetry": "Ag", "relative_intensity": null, "raman_active": true, "kinetic_energy": "Er 42%, Te 41%"}, {"frequency_cm-1": 96, "symmetry": "Au", "relative_intensity": 0, "raman_active": false, "kinetic_energy": "O 48%, Te 17%, Zn 15%"}, {"frequency_cm-1": 101, "symmetry": "Ag", "relative_intensity": null, "raman_active": true, "kinetic_energy": "Te 60%, Er 22%, O 18%"}, {"frequency_cm-1": 102, "symmetry": "Au", "relative_intensity": 0, "raman_active": false, "kinetic_energy": "Er 37%, Te 30%, O 16%"}, {"frequency_cm-1": 117, "symmetry": "Ag", "relative_intensity": null, "raman_active": true, "kinetic_energy": "O 58%, Er 31%"}, {"frequency_cm-1": 121, "symmetry": "Au", "relative_intensity": 2, "raman_active": false, "kinetic_energy": "O 46%, Zn 18%, Te 18%"}, {"frequency_cm-1": 131, "symmetry": "Au", "relative_intensity": 4, "raman_active": false, "kinetic_energy": "Er 34%, Zn 29%, O 19%"}, {"frequency_cm-1": 133, "symmetry": "Ag", "relative_intensity": null, "raman_active": true, "kinetic_energy": "Er 57%, Te 23%, O 17%"}, {"frequency_cm-1": 144, "symmetry": "Ag", "relative_intensity": null, "raman_active": true, "kinetic_energy": "O 60%, Te 20%"}, {"frequency_cm-1": 147, "symmetry": "Au", "relative_intensity": 9, "raman_active": false, "kinetic_energy": "O 43%, Zn 24%, Te 18%"}, {"frequency_cm-1": 157, "symmetry": "Ag", "relative_intensity": null, "raman_active": true, "kinetic_energy": "O 69%, S 16%"}, {"frequency_cm-1": 164, "symmetry": "Au", "relative_intensity": 14, "raman_active": false, "kinetic_energy": "O 60%, Er 18%"}, {"frequency_cm-1": 167, "symmetry": "Ag", "relative_intensity": null, "raman_active": true, "kinetic_energy": "O 39%, Er 33%, Te 18%"}, {"frequency_cm-1": 169, "symmetry": "Ag", "relative_intensity": null, "raman_active": true, "kinetic_energy": "Te 37%, O 33%, Er 26%"}, {"frequency_cm-1": 172, "symmetry": "Au", "relative_intensity": 3, "raman_active": false, "kinetic_energy": "O 45%, Zn 44%"}, {"frequency_cm-1": 181, "symmetry": "Au", "relative_intensity": 10, "raman_active": false, "kinetic_energy": "O 44%, Er 22%, Zn 16%"}, {"frequency_cm-1": 187, "symmetry": "Ag", "relative_intensity": null, "raman_active": true, "kinetic_energy": "O 56%, Er 24%"}, {"frequency_cm-1": 193, "symmetry": "Au", "relative_intensity": 15, "raman_active": false, "kinetic_energy": "O 65%, Zn 19%"}, {"frequency_cm-1": 194, "symmetry": "Au", "relative_intensity": 6, "raman_active": false, "kinetic_energy": "O 48%, Te 26%, Zn 20%"}, {"frequency_cm-1": 200, "symmetry": "Ag", "relative_intensity": null, "raman_active": true, "kinetic_energy": "O 71%, S 25%", "motion": "shifts SO₄ groups"}, {"frequency_cm-1": 207, "symmetry": "Au", "relative_intensity": 11, "raman_active": false, "kinetic_energy": "O 49%, Zn 16%"}, {"frequency_cm-1": 219, "symmetry": "Ag", "relative_intensity": null, "raman_active": true, "kinetic_energy": "O 94%"}, {"frequency_cm-1": 224, "symmetry": "Ag", "relative_intensity": null, "raman_active": true, "kinetic_energy": "O 88%"}, {"frequency_cm-1": 229, "symmetry": "Au", "relative_intensity": 12, "raman_active": false, "kinetic_energy": "O 72%"}, {"frequency_cm-1": 249, "symmetry": "Au", "relative_intensity": 9, "raman_active": false, "kinetic_energy": "O 71%, Zn 16%"}, {"frequency_cm-1": 255, "symmetry": "Au", "relative_intensity": 10, "raman_active": false, "kinetic_energy": "O 84%"}, {"frequency_cm-1": 267, "symmetry": "Ag", "relative_intensity": null, "raman_active": true, "kinetic_energy": "O 82%"}, {"frequency_cm-1": 292, "symmetry": "Au", "relative_intensity": 19, "raman_active": false, "kinetic_energy": "O 74%"}, {"frequency_cm-1": 316, "symmetry": "Ag", "relative_intensity": null, "raman_active": true, "kinetic_energy": "O 95%"}, {"frequency_cm-1": 365, "symmetry": "Ag", "relative_intensity": null, "raman_active": true, "kinetic_energy": "O 92%"}, {"frequency_cm-1": 365, "symmetry": "Au", "relative_intensity": 5, "raman_active": false, "kinetic_energy": "O 96%"}, {"frequency_cm-1": 410, "symmetry": "Au", "relative_intensity": 4, "raman_active": false, "kinetic_energy": "O 95%", "motion": "bends SO₄ groups"}, {"frequency_cm-1": 421, "symmetry": "Ag", "relative_intensity": null, "raman_active": true, "kinetic_energy": "O 96%"}, {"frequency_cm-1": 428, "symmetry": "Au", "relative_intensity": 10, "raman_active": false, "kinetic_energy": "O 93%"}, {"frequency_cm-1": 435, "symmetry": "Ag", "relative_intensity": null, "raman_active": true, "kinetic_energy": "O 99%", "motion": "bends SO₄ groups"}, {"frequency_cm-1": 461, "symmetry": "Ag", "relative_intensity": null, "raman_active": true, "kinetic_energy": "O 94%"}, {"frequency_cm-1": 479, "symmetry": "Au", "relative_intensity": 30, "raman_active": false, "kinetic_energy": "O 85%"}, {"frequency_cm-1": 485, "symmetry": "Au", "relative_intensity": 2, "raman_active": false, "kinetic_energy": "O 99%", "motion": "bends SO₄ groups"}, {"frequency_cm-1": 487, "symmetry": "Ag", "relative_intensity": null, "raman_active": true, "kinetic_energy": "O 99%", "motion": "bends SO₄ groups"}, {"frequency_cm-1": 585, "symmetry": "Au", "relative_intensity": 9, "raman_active": false, "kinetic_energy": "O 76%, S 24%", "motion": "bends SO₄ groups"}, {"frequency_cm-1": 594, "symmetry": "Ag", "relative_intensity": null, "raman_active": true, "kinetic_energy": "O 76%, S 24%", "motion": "bends SO₄ groups"}, {"frequency_cm-1": 597, "symmetry": "Au", "relative_intensity": 12, "raman_active": false, "kinetic_energy": "O 77%, S 22%", "motion": "bends SO₄ groups"}, {"frequency_cm-1": 601, "symmetry": "Ag", "relative_intensity": null, "raman_active": true, "kinetic_energy": "O 79%, S 21%", "motion": "bends SO₄ groups"}, {"frequency_cm-1": 634, "symmetry": "Au", "relative_intensity": 68, "raman_active": false, "kinetic_energy": "O 90%", "motion": "stretches Te–O"}, {"frequency_cm-1": 648, "symmetry": "Ag", "relative_intensity": null, "raman_active": true, "kinetic_energy": "O 90%", "motion": "stretches Te–O"}, {"frequency_cm-1": 661, "symmetry": "Ag", "relative_intensity": null, "raman_active": true, "kinetic_energy": "O 77%, S 22%", "motion": "bends SO₄ groups"}, {"frequency_cm-1": 661, "symmetry": "Au", "relative_intensity": 15, "raman_active": false, "kinetic_energy": "O 76%, S 22%", "motion": "bends SO₄ groups"}, {"frequency_cm-1": 704, "symmetry": "Au", "relative_intensity": 51, "raman_active": false, "kinetic_energy": "O 91%", "motion": "stretches Te–O"}, {"frequency_cm-1": 718, "symmetry": "Ag", "relative_intensity": null, "raman_active": true, "kinetic_energy": "O 92%", "motion": "stretches Te–O"}, {"frequency_cm-1": 771, "symmetry": "Au", "relative_intensity": 24, "raman_active": false, "kinetic_energy": "O 94%", "motion": "stretches Te–O"}, {"frequency_cm-1": 786, "symmetry": "Ag", "relative_intensity": null, "raman_active": true, "kinetic_energy": "O 94%", "motion": "stretches Te–O"}, {"frequency_cm-1": 1000, "symmetry": "Au", "relative_intensity": 13, "raman_active": false, "kinetic_energy": "O 95%", "motion": "stretches S–O"}, {"frequency_cm-1": 1013, "symmetry": "Ag", "relative_intensity": null, "raman_active": true, "kinetic_energy": "O 99%", "motion": "stretches S–O symmetrically"}, {"frequency_cm-1": 1066, "symmetry": "Au", "relative_intensity": 55, "raman_active": false, "kinetic_energy": "O 63%, S 37%", "motion": "stretches S–O antisymmetrically"}, {"frequency_cm-1": 1098, "symmetry": "Ag", "relative_intensity": null, "raman_active": true, "kinetic_energy": "O 59%, S 41%", "motion": "stretches S–O antisymmetrically"}, {"frequency_cm-1": 1132, "symmetry": "Au", "relative_intensity": 91, "raman_active": false, "kinetic_energy": "O 57%, S 43%", "motion": "stretches S–O antisymmetrically"}, {"frequency_cm-1": 1135, "symmetry": "Ag", "relative_intensity": null, "raman_active": true, "kinetic_energy": "O 57%, S 43%", "motion": "stretches S–O antisymmetrically"}, {"frequency_cm-1": 1153, "symmetry": "Ag", "relative_intensity": null, "raman_active": true, "kinetic_energy": "O 56%, S 44%", "motion": "stretches S–O antisymmetrically"}, {"frequency_cm-1": 1164, "symmetry": "Au", "relative_intensity": 100, "raman_active": false, "kinetic_energy": "O 55%, S 45%", "motion": "stretches S–O antisymmetrically"}]}, "ground_state": {"method": "r²SCAN", "program": "our DFT code", "energy_above_hull_meV_per_atom": 0, "magnetic_order_without_4f_moments": "none"}, "notes_on_the_results": {"notes": ["The second strongest line, at 1132 cm⁻¹, is 91% as strong as the strongest, so a small error could make them change places.", "The Born charges, as means over directions and each element's atoms, are 4.09 for Er, 2.43 for Zn, 3.43 for Te, 3.82 for S and −1.79 for O. A line's dipole needn't follow from the mean Born charges, since their principal values run from 2.43 to 4.04 for Te and from −3.48 to −0.92 for O."]}, "run_times": {"this_property": ["Our DFT code, r²SCAN DFPT Γ-point phonons, permittivity and Born charges with their ground state (21 atoms, 45 k-points): 24 min on 16 vCPUs (Intel Xeon)."]}}